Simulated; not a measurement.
{"material": "amorphous SiO₂/largely crystalline HfO₂ with an oxide layer of 75% Ti and 25% Tb", "family": "dipole layers between amorphous silica and largely crystalline hafnia", "design": {"dopant": "Tb", "codopant": "Ti", "share": 75}, "added_cations_1e14_per_cm2": {"Tb": 1.81, "Ti": 5.44}, "method": "Learned potentials made this structure. NEP89 quenched the two films, and PET-MAD relaxed them, and then, with every mass set to 25 u, melted the middle of the stack at 5000 K, held it at 3200 K for 4.5 ps, cooled it to 1400 K in 9 ps and then to 100 K, and relaxed it. r²SCAN in our DFT code at 500 eV (PAW, Γ point, dipole correction) then relaxed it for up to 12 steps, towards 0.12 eV/Å. Atoms tagged 0 stayed where the potentials put them, and those tagged 2 moved as one body. The undoped stacks' and crystalline oxides' values were calculated beforehand in our DFT code, with the same PAW files. A threshold shift is the vacuum step of a blank, which is the same stack with a layer of HfO₂, less this stack's. The learned potential is poor for open 4f shells, so it melted Y in place of Tb, and only the DFT relaxation tells the two apart. There Tb is trivalent, with its 4f electrons held in the core, so their levels are left out of the gap.", "check_against_measurements": "This method missed its check: for six elements, differences between mean shifts were 0.32 V off, where 0.25 was allowed and predicting no change gives 0.44. That supports a large change's direction, and not its size. The other quantities are unchecked. No measured shift was compared for Tb. Measured with Ti alone, in other stacks: about +0.25 V for 1 nm of its oxide (Maeng et al., Applied Physics Letters 96, 082905, 2010).", "limits": "There is no silicon channel, gate metal or fixed charge, and the layer was put at the interface by hand. The potentials have no explicit long-range electrostatics. PET-MAD's energies favour large dipoles more than r²SCAN's do, so it probably exaggerates differences between layers. The slab's free faces can set its gap. The melt's height is fixed by an assumed volume for each oxide, which the added thickness mostly repeats.", "note": "This is one small glass. Its step scatters from glass to glass by 0.6 to 1.2 V, depending on the layer, so only the mean of many is a prediction. A state's shares are as our DFT code divides it among the atoms, and another division would give other shares.", "caution": "Some of these results are doubtful; see the notes after them.", "zero_of_the_shifts": "The blank only adds HfO₂ to HfO₂, which should shift nothing, yet its vacuum step lies 0.26 ± 0.05 V from that of the stack with no layer, for an unknown cause. So the zero of these shifts is unsure by about that much, and those from the blank were mostly more negative than the measured ones. This layer's mean shift is negative from the blank and positive from the stack with no layer, so the calculation doesn't show which way it moves a threshold.", "threshold_shift_of_all_cells_V": {"mean": -0.127, "standard_error": 0.06, "cells": 128, "mean_from_the_stack_with_no_layer": 0.138}, "r2SCAN": {"vacuum_step_hafnia_less_silica_eV": -0.406, "slab_gap_eV": 2.839, "highest_filled_state_shares": {"Si": 0.0, "O": 0.95, "Hf": 0.01, "Ti": 0.02, "Tb": 0.02}, "lowest_empty_state_shares": {"Si": 0.02, "O": 0.23, "Hf": 0.01, "Ti": 0.74, "Tb": 0.0}, "threshold_shift_V": -1.102, "largest_force_left_eV_per_angstrom": 0.106, "dopants": {"Tb": {"effective_coordination_number": 5.69, "oxygen_bond_angstrom": 2.289, "share_of_its_oxygens_on_Si": 0.6, "share_of_its_oxygens_on_Hf": 0.5}, "Ti": {"effective_coordination_number": 4.81, "oxygen_bond_angstrom": 1.896, "share_of_its_oxygens_on_Si": 0.28, "share_of_its_oxygens_on_Hf": 0.64}}, "Si_O_Si_bridges": 41, "oxygens_on_one_Si": 13, "O_O_bonds": 0}, "structure_from_the_learned_potentials": {"cell_angstrom": [10.5, 10.5, 29.0], "elements": "Si O O O O O O Si O Si O O Si O Si Si O O O O O O O Si O Si Si Si O Si O O Si O Si O O O Si Si O O O O O O Si Si O O O O O O Si Si O O O O O Si Si O O O O Si O Si O Si O Hf Hf O Hf Hf Hf O O Hf Hf O O Hf Hf O Hf O O O O O O O Hf O Hf Hf O O O Hf O O O O O O Hf O O Hf O O O Hf O O O Hf O O O Hf O Hf O O O O O O O Hf Hf O Hf Hf O O O O Ti O Tb Ti O Ti O O O O Ti O O O O O O O O Tb O Ti Ti", "tags": "00010101010100010110011010101001110000010110100111100011001011001011111012222121222122121121212221111221221122111111122222211221112121211221211111111111111111111111111", "positions_angstrom": [[4.192, 7.309, 6.259], [10.113, 2.678, 6.935], [5.676, 0.878, 5.137], [6.304, 2.781, 10.234], [7.445, 2.252, 6.643], [4.007, 0.235, 11.288], [2.158, 2.069, 6.414], [5.398, 9.899, 11.107], [2.629, 6.923, 6.032], [1.174, 2.045, 12.437], [1.363, 6.406, 8.36], [1.812, 6.726, 10.967], [7.486, 5.762, 8.594], [6.693, 7.176, 8.481], [5.198, 10.013, 5.956], [7.495, 1.64, 10.127], [8.448, 8.192, 6.393], [7.758, 5.148, 10.044], [6.858, 6.469, 12.048], [10.499, 6.681, 5.992], [5.989, 3.708, 5.27], [3.661, 3.008, 10.378], [0.219, 8.538, 9.505], [3.377, 1.341, 7.21], [3.502, 9.937, 14.606], [1.363, 6.176, 6.732], [3.007, 9.71, 16.2], [5.959, 2.256, 6.02], [5.565, 9.6, 12.727], [1.162, 3.162, 7.096], [6.44, 9.789, 6.978], [9.24, 5.24, 12.178], [1.124, 7.226, 9.698], [9.193, 9.888, 11.315], [8.837, 1.728, 7.24], [5.156, 6.067, 5.9], [8.263, 9.516, 8.796], [6.666, 4.734, 7.64], [5.213, 7.354, 9.098], [10.354, 4.871, 13.318], [4.788, 8.552, 5.353], [5.054, 2.222, 12.647], [4.939, 6.08, 10.024], [4.737, 2.256, 7.12], [6.605, 0.277, 10.405], [1.644, 3.34, 8.651], [6.424, 5.077, 6.046], [9.022, 0.671, 12.349], [8.456, 1.868, 11.405], [2.519, 1.518, 13.157], [0.806, 3.628, 12.724], [8.926, 6.031, 7.91], [8.643, 1.626, 8.848], [3.774, 10.405, 6.626], [5.038, 3.043, 11.245], [8.232, 6.078, 11.294], [4.245, 7.67, 7.857], [7.83, 5.786, 5.545], [5.226, 8.609, 10.13], [1.404, 4.589, 6.409], [10.474, 1.087, 12.899], [9.174, 8.915, 10.041], [8.938, 6.659, 6.4], [8.978, 0.225, 6.628], [9.66, 4.523, 14.72], [2.813, 1.052, 8.707], [8.784, 7.439, 10.612], [2.381, 2.294, 9.685], [1.334, 1.876, 10.822], [5.347, 6.085, 11.616], [3.108, 3.894, 14.387], [8.029, 9.513, 7.186], [2.514, 3.753, 18.632], [9.582, 1.508, 23.436], [4.334, 9.341, 22.335], [0.835, 7.902, 23.859], [6.083, 1.506, 23.436], [9.67, 0.154, 19.633], [9.582, 6.757, 23.435], [4.322, 9.432, 20.155], [2.584, 8.224, 22.042], [7.832, 9.344, 22.338], [2.583, 6.754, 23.432], [4.45, 4.245, 20.183], [0.829, 5.461, 23.801], [0.833, 4.09, 22.333], [9.483, 5.761, 19.769], [7.828, 5.464, 23.808], [2.562, 10.5, 19.453], [0.801, 9.649, 20.258], [7.834, 2.656, 23.862], [3.207, 0.303, 17.404], [6.083, 2.976, 22.047], [1.12, 1.406, 19.061], [7.834, 7.905, 23.863], [4.332, 7.902, 23.861], [7.831, 4.094, 22.336], [3.347, 6.087, 17.825], [0.63, 7.984, 17.616], [5.953, 0.198, 19.747], [7.838, 10.028, 20.226], [2.583, 2.974, 22.041], [4.331, 2.653, 23.86], [4.379, 8.021, 18.467], [7.828, 0.214, 23.811], [9.571, 0.255, 21.851], [6.116, 9.243, 18.383], [4.402, 6.988, 12.52], [0.835, 2.652, 23.86], [2.578, 0.25, 21.85], [2.619, 5.543, 19.687], [6.77, 7.099, 15.61], [4.375, 6.722, 20.034], [4.477, 2.96, 18.601], [9.505, 9.271, 18.11], [0.799, 6.632, 19.305], [7.831, 1.976, 16.354], [0.833, 9.34, 22.334], [9.581, 8.228, 22.047], [6.078, 0.253, 21.85], [0.829, 0.211, 23.803], [4.333, 4.091, 22.334], [2.579, 5.5, 21.849], [6.059, 4.322, 18.112], [6.067, 6.78, 17.908], [6.083, 6.754, 23.435], [6.077, 5.503, 21.849], [6.198, 5.685, 19.733], [3.481, 6.355, 14.963], [7.875, 6.916, 19.703], [4.333, 0.211, 23.806], [9.624, 4.377, 18.269], [6.084, 8.227, 22.047], [6.342, 1.872, 18.713], [9.57, 5.504, 21.85], [7.853, 3.098, 18.018], [7.636, 8.214, 17.388], [9.582, 2.978, 22.047], [2.583, 1.505, 23.433], [2.654, 5.038, 16.23], [4.332, 5.46, 23.805], [5.829, 4.456, 14.939], [7.808, 4.327, 20.154], [0.733, 4.241, 20.222], [7.19, 0.749, 15.225], [1.479, 9.148, 16.228], [4.962, 8.021, 14.47], [4.672, 3.103, 14.864], [0.836, 6.092, 13.538], [9.988, 5.119, 16.436], [2.419, 8.584, 18.615], [4.096, 1.38, 19.742], [4.986, 4.541, 11.938], [5.395, 1.299, 14.876], [4.116, 0.594, 13.151], [8.002, 4.705, 16.577], [8.083, 0.479, 13.629], [7.336, 9.639, 16.013], [9.266, 1.991, 18.93], [0.869, 3.775, 16.739], [0.983, 6.283, 16.418], [9.28, 6.878, 17.297], [4.081, 3.348, 16.613], [2.748, 5.583, 12.955], [4.145, 8.534, 16.488], [0.689, 3.14, 18.624], [6.43, 5.469, 16.364]]}, "structure_after_r2SCAN": {"cell_angstrom": [10.5, 10.5, 29.0], "elements": "Si O O O O O O Si O Si O O Si O Si Si O O O O O O O Si O Si Si Si O Si O O Si O Si O O O Si Si O O O O O O Si Si O O O O O O Si Si O O O O O Si Si O O O O Si O Si O Si O Hf Hf O Hf Hf Hf O O Hf Hf O O Hf Hf O Hf O O O O O O O Hf O Hf Hf O O O Hf O O O O O O Hf O O Hf O O O Hf O O O Hf O O O Hf O Hf O O O O O O O Hf Hf O Hf Hf O O O O Ti O Tb Ti O Ti O O O O Ti O O O O O O O O Tb O Ti Ti", "tags": "00010101010100010110011010101001110000010110100111100011001011001011111012222121222122121121212221111221221122111111122222211221112121211221211111111111111111111111111", "positions_angstrom": [[4.192, 7.309, 6.259], [10.113, 2.678, 6.935], [5.676, 0.878, 5.137], [6.294, 2.76, 10.175], [7.445, 2.252, 6.643], [4.008, 0.145, 11.225], [2.158, 2.069, 6.414], [5.434, 9.877, 11.078], [2.629, 6.923, 6.032], [1.203, 2.029, 12.408], [1.363, 6.406, 8.36], [1.869, 6.827, 10.937], [7.486, 5.762, 8.594], [6.693, 7.176, 8.481], [5.198, 10.013, 5.956], [7.503, 1.642, 10.117], [8.448, 8.192, 6.393], [7.744, 5.159, 10.036], [6.885, 6.455, 12.042], [10.499, 6.681, 5.992], [5.989, 3.708, 5.27], [3.647, 3.019, 10.346], [0.224, 8.553, 9.426], [3.377, 1.341, 7.21], [3.376, 9.678, 14.373], [1.363, 6.176, 6.732], [2.895, 9.447, 15.972], [5.959, 2.256, 6.02], [5.611, 9.55, 12.679], [1.162, 3.162, 7.096], [6.44, 9.789, 6.978], [9.311, 5.237, 12.031], [1.158, 7.279, 9.667], [9.317, 9.955, 11.23], [8.837, 1.728, 7.24], [5.156, 6.067, 5.9], [8.263, 9.516, 8.796], [6.666, 4.734, 7.64], [5.213, 7.354, 9.098], [10.38, 4.82, 13.179], [4.788, 8.552, 5.353], [5.017, 2.148, 12.552], [4.952, 6.058, 9.99], [4.737, 2.256, 7.12], [6.64, 0.269, 10.406], [1.644, 3.34, 8.651], [6.424, 5.077, 6.046], [9.059, 0.685, 12.295], [8.455, 1.898, 11.394], [2.519, 1.451, 13.14], [0.88, 3.636, 12.559], [8.926, 6.031, 7.91], [8.643, 1.626, 8.848], [3.774, 10.405, 6.626], [5.034, 3.019, 11.191], [8.254, 6.104, 11.259], [4.245, 7.67, 7.857], [7.83, 5.786, 5.545], [5.264, 8.605, 10.098], [1.404, 4.589, 6.409], [10.458, 1.157, 12.92], [9.206, 8.936, 10.009], [8.938, 6.659, 6.4], [8.978, 0.225, 6.628], [9.609, 4.327, 14.485], [2.813, 1.052, 8.707], [8.779, 7.486, 10.604], [2.372, 2.283, 9.677], [1.347, 1.793, 10.799], [5.386, 6.048, 11.576], [3.057, 3.805, 14.138], [8.029, 9.513, 7.186], [2.471, 3.499, 18.25], [9.527, 1.14, 23.129], [4.279, 8.974, 22.028], [0.78, 7.535, 23.552], [6.028, 1.138, 23.13], [9.603, -0.181, 19.335], [9.527, 6.39, 23.128], [4.278, 9.104, 19.86], [2.529, 7.857, 21.736], [7.777, 8.976, 22.031], [2.528, 6.386, 23.125], [4.38, 3.882, 19.878], [0.775, 5.094, 23.495], [0.778, 3.723, 22.026], [9.416, 5.46, 19.467], [7.773, 5.096, 23.502], [2.496, 10.182, 19.192], [0.716, 9.271, 19.927], [7.779, 2.289, 23.555], [3.034, 0.086, 17.134], [6.028, 2.609, 21.74], [1.073, 1.11, 18.886], [7.779, 7.538, 23.556], [4.277, 7.535, 23.554], [7.776, 3.726, 22.029], [3.314, 5.84, 17.603], [0.583, 7.674, 17.408], [5.904, -0.13, 19.462], [7.79, 9.688, 19.926], [2.528, 2.606, 21.734], [4.276, 2.286, 23.554], [4.335, 7.693, 18.22], [7.773, -0.153, 23.504], [9.516, -0.113, 21.544], [6.093, 8.917, 18.104], [4.44, 6.983, 12.436], [0.78, 2.285, 23.553], [2.523, -0.118, 21.543], [2.569, 5.214, 19.42], [6.884, 6.736, 15.4], [4.336, 6.392, 19.798], [4.403, 2.614, 18.288], [9.408, 8.962, 17.774], [0.762, 6.321, 19.096], [7.67, 1.593, 16.143], [0.778, 8.973, 22.027], [9.527, 7.861, 21.74], [6.023, -0.114, 21.544], [0.775, -0.156, 23.497], [4.278, 3.724, 22.027], [2.524, 5.132, 21.542], [5.972, 3.997, 17.821], [6.013, 6.458, 17.626], [6.028, 6.387, 23.128], [6.022, 5.135, 21.542], [6.121, 5.341, 19.452], [3.56, 6.158, 14.864], [7.778, 6.572, 19.475], [4.278, -0.156, 23.499], [9.594, 4.029, 18.023], [6.029, 7.86, 21.74], [6.278, 1.564, 18.472], [9.516, 5.136, 21.543], [7.79, 2.775, 17.8], [7.573, 7.886, 17.116], [9.528, 2.611, 21.74], [2.528, 1.137, 23.127], [2.638, 4.765, 16.03], [4.278, 5.093, 23.498], [5.843, 4.186, 14.619], [7.751, 3.963, 19.827], [0.714, 3.886, 19.917], [7.016, 0.443, 14.983], [1.4, 8.808, 15.985], [5.132, 7.901, 14.39], [4.596, 2.925, 14.509], [0.808, 6.059, 13.494], [9.947, 4.802, 16.232], [2.387, 8.285, 18.341], [4.042, 1.048, 19.45], [5.039, 4.506, 11.886], [5.231, 1.038, 14.672], [4.056, 0.413, 13.103], [7.955, 4.326, 16.349], [8.067, 0.316, 13.482], [7.025, 9.254, 15.643], [9.238, 1.632, 18.566], [0.798, 3.438, 16.444], [0.944, 5.966, 16.256], [9.23, 6.498, 17.188], [4.056, 3.086, 16.296], [2.742, 5.616, 12.851], [4.107, 8.364, 16.286], [0.641, 2.808, 18.327], [6.394, 5.117, 16.105]]}, "notes_on_the_results": {"known_limit": "Where our DFT code holds a lanthanide's 4f shell in the core, it uses pslibrary's PAW files with an added f projector. That projector was set by agreement with VASP, so a repeat in VASP isn't wholly independent. "}, "run_times": ["melt and quench of 2 cells with the learned potential PET-MAD, 64 runs (167 atoms): 2,082 to 5,155 s each on 4 vCPUs (AMD EPYC, Intel Xeon).", "r²SCAN relaxation in our DFT code, 128 runs (167 atoms): 120 to 1,335 s each on 16 vCPUs (AMD EPYC, Intel Xeon).", "HSE06 single point in our DFT code, 4 runs (167 atoms): 457 to 1,070 s each on 16 vCPUs (AMD EPYC, Intel Xeon)."]}